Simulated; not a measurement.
{"property": "capture of carriers at a defect's level", "host": "4H-SiC", "formula": "SiC", "space_group": "P6_3mc", "defect": "Mg on a site of Si next to an interstitial H", "symbol": "Mg_Si–H_i", "level": "(0/-1)", "lies_on": "the quasi-cubic site of Si", "series": ["Capture at the levels of Mg_Si–H_i in 4H-SiC", "Capture at the (0/-1) level of Mg_Si in 4H-SiC, alone and with a neighbouring defect", "Capture at the (0/-1) level of H_i in 4H-SiC, alone and with a neighbouring defect"], "method": "Every value is calculated by DFT, and not measured, in our plane-wave PAW DFT code. Each is under its method's name: the screened hybrid HSE06; DD-r²SCAN, which is r²SCAN with a share of 1/ε∞ = 0.151 of unscreened exact exchange; the middle-range hybrid HISS; or plain r²SCAN, whose gap is too narrow. The cell has 160 sites, on r²SCAN's lattice, with a shifted 2×2×2 k-mesh and smooth cutoffs centred on 480 eV (HSE06 and HISS) and 510 eV (DD-r²SCAN and r²SCAN). Each charge's start came from a search of many sites, shapes and spins in r²SCAN and HSE06, on an earlier build. HSE06 relaxed those starts. To find two states that a downhill path joins, one charge's structure is then given the other charge and relaxed. Each method relaxed both states at those spins, and followed each along the line through the minima, with closed shells kept unpolarised. Lower electronic states were searched for at both minima's structures, and not at the other points. The points take a looser SCF tolerance than the default, which moved a test's energy by under 0.2 meV. Where the carrier leaves its orbital on the defect, the difference of the two curves is extended as a straight line. Levels have Kumagai and Oba's correction (Phys. Rev. B 89, 195205), and count from that method's own band edges. The ions beyond the cell are added, as a second vibration that a point charge displaces, to the relaxation energies, Huang–Rhys factors, light, barriers and cross-sections. Cross-sections follow Alkauskas, Yan and Van de Walle (Phys. Rev. B 90, 075202), on each method's anharmonic curves. All take HSE06's electron–phonon coupling with the bands within 26 meV of the edge, uncorrected for the cell's charge, and a point charge's Sommerfeld factor at HSE06's harmonic mean mass. That analysis is by our own code. There is no spin–orbit coupling, dispersion term, vibrational entropy or narrowing of the gap by vibrations.", "lab_check": {"result": "This kind missed most of the marks that were set before it was compared with measurements. Only its levels passed. The figures are HSE06's, mostly for Si, Ge and GaN, and no gate oxide or silicon nitride was checked.", "levels": "Passed in HSE06 and DD-r²SCAN, and missed in the other two. 55 of 57 were found, and missed by 0.13 eV on average (10% of the gap), and by up to 0.67. DD-r²SCAN's missed by 0.13, HISS's by 0.18 and r²SCAN's by 0.28. Differences within a host missed by 0.14 eV, which is 90% of their mean size, though those over 0.2 eV had the right sign in 93% of pairs. The only three in oxides (Ga₂O₃ and ZnO) were all about 0.4 eV too shallow (34 to 71% of their depth). HSE06's gaps of GaN and AlN are 8% too narrow, and the other hybrids' 5 to 16% too wide. Oxides' gaps may be further off.", "relaxation_energies": "Missed. 20 were too large by 0.17 eV on average (53% of the measured mean), as an offset and not a factor, and the other hybrids' were larger still. In GaN about 0.07 eV of that comes from how the measured ones are defined. Changes within a host were good to 28%, and those over 0.1 eV had the right sign in 96% of pairs. Ten phonon energies were 37% too low, largely as they leave out the ions beyond the cell.", "light": "Missed. All 16 energies were too low, by 0.45 eV on average (17%; DD-r²SCAN's missed by 12% and HISS's by 11%) and by up to 1.3 in ZnO, though changes over 0.2 eV within a host all had the right sign. Ten widths in GaN were within 11% on average, but their order was unreliable.", "cross_sections": "Missed badly. 30 of 44 got a value. The 16 that release under three times their relaxation energy were off by a median factor of 10, and by up to 10⁵. The other 14 were off by a median factor of about 6,000, and by up to 10¹⁰ or more, nearly all too low, as were all 7 at attractive centres.", "barriers": "Missed. The cross-sections' own had a value for only 11, which missed by 0.02 eV on average, or as much as their size. Of the 16 classical barriers on the curves, 8 were under 0.1 eV, and the rest were 0.12 to 2.3 eV. So a high barrier or a small cross-section here doesn't show that the real capture is slow."}, "known_error": "A random sample, of 69 levels of 25 defects, was repeated in HSE06 in a cell about twice as large, at one k-point. In gaps over 2 eV the levels moved by 0.3% of the gap on average, the relaxation energies by 1.5% of their mean and the barriers by 5% of theirs. In narrower gaps those were 1.3%, 7% and 27%, the last mostly in a few cases. Cross-sections typically moved under twofold, but at worst by over 10⁵ (in Ge). By the later, fuller set of those repeats, about one in nine distances between the minima, and one in seven Huang–Rhys factors, moved by 10% or more. Searching 26 crossings in all coordinates changed their barriers by about 20% of their mean, and lowered 5 by over 0.1 eV. In a small cell, VASP's HSE06 repeated 172 sums of the two relaxation energies to 0.3% of their mean in the wider gaps, and to 0.5% in the narrower. In one more it ended in another electronic state, and was 55% higher. A barrier that rests on an extended curve is rough. Searching 61 defects again, with three times the random moves, found a lower state at 7 of their 183 stable charges (4%).", "definitions": "Q is the mass-weighted distance along the straight line from the higher charge's minimum (x = 0) to the lower's (x = 1). A charge's relaxation energy is its energy at the other's structure above its own minimum. Its phonon energy is from the cell's curvature along Q about that minimum, and its Huang–Rhys factor counts the phonons in its relaxation. A barrier on the curves is the least classical energy at which the two states meet, with the carrier at its band's edge. Tunnelling or a crossing off the line can make a real activation energy far lower, and a repulsive centre's field adds to it. Marcus's is (released − λ)²/4λ, for the mean relaxation energy λ, where the two are within twofold. A capture is inverted if it releases more than the final charge's relaxation energy. Light's energies are vertical ones, between the level and that band's edge. They're given where they lie in the gap and both charges keep the carrier on the defect, and don't show that it glows. A width is at half height, for a Gaussian. It takes one vibration along the line for all those in the cell, and so is narrower than they would give wherever soft and stiff ones both take part. A cross-section is for direct capture by many phonons alone, into one final structure, and is the coefficient over √(3kT/m), with the density-of-states mass. It leaves out capture through excited or hydrogen-like states, other vibrations, Auger capture and light, so a real one can be far larger. The carrier is taken to be in its band, though many oxides trap holes by themselves. A host's atom between the sites, with an empty site beside it, has sometimes just swung aside by about 1 Å, with its bonds whole. A small v is a vacancy.", "band_gap_eV": {"HSE06": 3.14, "DD-r²SCAN": 3.5, "HISS": 3.68, "r²SCAN": 2.61}, "level_above_valence_band_eV": {"HSE06": 0.65, "DD-r²SCAN": 0.81, "HISS": 0.88, "r²SCAN": 0.42}, "distance_between_the_minima_u½Å": {"HSE06": 0.76, "DD-r²SCAN": 0.82, "HISS": 0.9, "r²SCAN": 0.58}, "longest_move_of_an_atom_Å": {"HSE06": 0.07, "DD-r²SCAN": 0.07, "HISS": 0.08, "r²SCAN": 0.05}, "part_of_each_relaxation_energy_from_ions_beyond_the_cell_eV": 0.09, "states": [{"charge": 0, "net_spin_μB": 1, "structure_in_HSE06": "One Mg lies 0.51 Å from a 4-fold site of Si, with 1 H at 1.74 Å and 5 C at 2.00 to 2.60 Å. One H lies between the sites, with 1 C at 1.08 Å. Those two atoms are 1.74 Å apart.", "relaxation_energy_eV": {"HSE06": 0.29, "DD-r²SCAN": 0.31, "HISS": 0.42, "r²SCAN": 0.18}, "phonon_energy_meV": {"HSE06": 56, "DD-r²SCAN": 56, "HISS": 60, "r²SCAN": 48}, "Huang_Rhys_factor": {"HSE06": 4.3, "DD-r²SCAN": 4.7, "HISS": 6.2, "r²SCAN": 2.5}}, {"charge": -1, "net_spin_μB": 0, "structure_in_HSE06": "One Mg lies 0.46 Å from a 4-fold site of Si, with 1 H at 1.73 Å and 4 C at 2.01 to 2.54 Å. One H lies between the sites, with 1 C at 1.08 Å. Those two atoms are 1.73 Å apart.", "relaxation_energy_eV": {"HSE06": 0.36, "DD-r²SCAN": 0.4, "HISS": 0.48, "r²SCAN": 0.23}, "phonon_energy_meV": {"HSE06": 64, "DD-r²SCAN": 63, "HISS": 64, "r²SCAN": 60}, "Huang_Rhys_factor": {"HSE06": 5.1, "DD-r²SCAN": 5.6, "HISS": 6.8, "r²SCAN": 3.1}}], "electron_capture": {"reaction": "Mg_Si–H_i(0) + e⁻ → Mg_Si–H_i(-1)", "centre": "neutral", "energy_released_eV": {"HSE06": 2.49, "DD-r²SCAN": 2.7, "HISS": 2.8, "r²SCAN": 2.18}, "barrier_on_the_curves_eV": {"HSE06": "over 2.5", "DD-r²SCAN": "over 2.5", "HISS": "over 2.5", "r²SCAN": "over 2.5"}, "Marcus's_barrier_eV": {"HSE06": "over 2.5", "DD-r²SCAN": "over 2.5", "HISS": "over 2.5", "r²SCAN": "over 2.5"}, "emitted_light_eV": {"HSE06": 2.13, "DD-r²SCAN": 2.3, "HISS": 2.32, "r²SCAN": 1.95}, "its_width_at_0_K_eV": {"HSE06": 0.41, "DD-r²SCAN": 0.42, "HISS": 0.45, "r²SCAN": 0.34}, "absorbed_light_that_frees_the_carrier_eV": {"HSE06": 2.78, "DD-r²SCAN": 3.01, "HISS": 3.22, "r²SCAN": 2.36}, "doubts_on_the_cross_section": "In HSE06 the capture releases over three times its relaxation energy, where one vibration gives far too little, and other routes usually take over.", "direct_multiphonon_cross_section_at_300_K_cm²": {"HSE06": "under 1e-24", "DD-r²SCAN": "under 1e-24", "HISS": "under 1e-24", "r²SCAN": "under 1e-24"}, "in_HSE06": {"coupling_eV_per_u½Å": 0.015, "coupling_taken_at": "Mg_Si–H_i(-1)", "Sommerfeld_factor_at_300_K": 1.0}}, "hole_capture": {"reaction": "Mg_Si–H_i(-1) + h⁺ → Mg_Si–H_i(0)", "centre": "attractive", "energy_released_eV": {"HSE06": 0.65, "DD-r²SCAN": 0.81, "HISS": 0.88, "r²SCAN": 0.42}, "barrier_rests_on_an_extended_curve_in": "HSE06, DD-r²SCAN and HISS", "Marcus's_barrier_eV": {"HSE06": 0.08, "DD-r²SCAN": 0.14, "HISS": 0.11, "r²SCAN": 0.06}, "emitted_light_eV": {"HSE06": 0.36, "DD-r²SCAN": 0.49, "HISS": 0.47, "r²SCAN": 0.25}, "its_width_at_0_K_eV": {"DD-r²SCAN": 0.32}, "absorbed_light_that_frees_the_carrier_eV": {"HSE06": 1.01, "DD-r²SCAN": 1.2, "HISS": 1.36, "r²SCAN": 0.65}, "doubts_on_the_cross_section": "A value over 2.6e-14 cm² passes what s-wave scattering allows at 300 K, so it only shows that the capture is very fast.", "direct_multiphonon_cross_section_at_300_K_cm²": {"HSE06": 5.3e-14, "DD-r²SCAN": 1.5e-14, "HISS": 4.2e-14, "r²SCAN": 6.8e-14}, "its_range_among_the_hybrids_in_decades": 0.5, "in_HSE06": {"coupling_eV_per_u½Å": 0.1, "coupling_taken_at": "Mg_Si–H_i(0)", "Sommerfeld_factor_at_300_K": 13.0, "coefficient_at_300_K_cm³_per_s": 4.8e-07, "cross_section_cm²": {"150 K": 9.4e-14, "450 K": 4.3e-14}, "its_activation_energy_near_300_K_eV": -0.02}}, "agreement_between_methods": {"the_level_lies": {"in the gap's lower half": "HSE06, DD-r²SCAN, HISS and r²SCAN"}, "the_lower_barrier_on_the_curves_is": {"the hole's": "HSE06, DD-r²SCAN, HISS and r²SCAN"}, "the_electron's_capture_is": {"inverted": "HSE06, DD-r²SCAN, HISS and r²SCAN"}, "the_hole's_capture_is": {"inverted": "HSE06, DD-r²SCAN, HISS and r²SCAN"}, "range_of_λ_among_the_hybrids_as_percent_of_its_mean": 32}, "atoms_in_HSE06": {"orbital_that_takes_the_carrier": "By Löwdin's projections at x = 0.5 and one k-point, which can make like atoms differ, it has 44% on C4 (mostly p), 7% on C2 (mostly p), 6% on C6 (mostly p), 6% on C3 (mostly p) and 5% on C7 (mostly p), and 8% on the half of the atoms that is furthest from the defect.", "bonds_and_near_distances_that_change_most_Å_from_0_to_-1": ["C4–Mg1 2.072 → 2.005", "C5–Mg1 2.595 → 2.653", "Si3–C4 1.876 → 1.826", "C4–Si4 1.850 → 1.806", "Si5–C4 1.850 → 1.808", "C1–Mg1 2.578 → 2.540"], "columns": "atom | place at x = 0, in Å from the defect's middle | move to x = 1, in Å | moments at x = 0 and 1, in μB | Bader charges likewise", "nearest_atoms": ["Mg1 | 0.28 -0.16 -0.81 | 0.01 0.00 0.05 | 0.06 0.00 | 1.63 1.63", "H1 | -0.28 0.16 0.81 | -0.02 0.02 0.02 | 0.00 0.00 | -0.11 -0.10", "C1 | 0.16 -0.10 1.76 | 0.00 0.01 0.01 | 0.00 0.00 | -2.14 -2.16", "C2 | 1.97 0.89 -1.02 | 0.00 0.01 0.00 | 0.04 0.00 | -2.87 -2.90", "C3 | -1.50 0.85 -0.99 | 0.01 0.01 0.00 | 0.04 0.00 | -2.84 -2.88", "C4 | 0.21 -2.21 -1.04 | 0.00 0.07 0.02 | 0.41 0.00 | -2.48 -2.91", "Si1 | -1.38 -1.02 2.29 | 0.00 -0.01 -0.01 | 0.00 0.00 | 2.87 2.86", "Si2 | 0.20 1.71 2.28 | 0.00 0.00 0.00 | 0.00 0.00 | 2.86 2.87", "C5 | 0.21 -0.12 -3.40 | 0.00 -0.01 -0.01 | 0.03 0.00 | -2.84 -2.86", "Si3 | 0.21 -1.96 -2.90 | 0.00 -0.01 0.06 | 0.04 0.00 | 2.85 2.86", "Si4 | 1.79 -2.81 -0.30 | -0.05 0.00 -0.04 | 0.04 0.00 | 2.87 2.88", "Si5 | -1.38 -2.81 -0.29 | 0.05 0.01 -0.03 | 0.03 0.00 | 2.87 2.88", "C6 | 1.76 -4.58 -0.94 | 0.01 -0.01 0.01 | 0.06 0.00 | -2.81 -2.87", "C7 | -1.34 -4.59 -0.93 | -0.01 -0.01 0.01 | 0.05 0.00 | -2.82 -2.87"]}, "curves_in_HSE06": {"columns": "x | Q in u½Å | the cell's energy in eV above its own minimum, of Mg_Si–H_i(0) | of Mg_Si–H_i(-1). Brackets mark a point that the curve leaves out, as one charge's electrons are changing their state there or before it, and a dash one that wasn't obtained.", "points": ["-3.36 | -2.55 | 2.589 | 4.689", "-2.45 | -1.87 | 1.396 | 3.054", "-1.62 | -1.23 | 0.604 | 1.804", "-0.81 | -0.61 | 0.149 | 0.883", "0.00 | 0.00 | 0.000 | 0.276", "0.25 | 0.19 | 0.013 | 0.156", "0.50 | 0.38 | 0.053 | 0.070", "0.75 | 0.57 | 0.116 | 0.018", "1.00 | 0.76 | 0.200 | 0.000", "1.71 | 1.30 | (0.410) | 0.143", "2.44 | 1.86 | – | 0.605", "3.18 | 2.42 | – | 1.404", "3.96 | 3.01 | – | 2.603"]}, "host_crystal": {"primitive_cell_Å": ["3.0779 0.0000 0.0000", "-1.5390 2.6655 0.0000", "0.0000 0.0000 10.0772"], "supercell_matrix": [[0, 4, 0], [2, -1, -1], [-5, -2, 0]], "nearest_image_Å": 12.3, "means_over_directions_in_r²SCAN": {"optical_permittivity": 6.64, "static_permittivity": 10.0, "mean_longitudinal_optical_phonon_meV": 121}, "masses_of_one_band_and_valley_in_HSE06": {"electron": {"density_of_states": 0.35, "harmonic_mean": 0.34}, "hole": {"density_of_states": 1.6, "harmonic_mean": 0.68}}}, "run_times": ["HSE06 relaxation and search for lower electronic states in our DFT code, 3 runs (161 atoms): 25 to 30 s each on one H100.", "HSE06 in our DFT code: both charges' relaxations, the points of both curves, and the searches for lower electronic states (161 atoms): 196 s on one H100.", "HSE06 relaxation of the perfect supercell, and band edges in the primitive cell, in our DFT code (160 atoms): 14 s on one H200.", "HSE06 electron–phonon couplings with the band edges in our DFT code (161 atoms): 143 s on one H100.", "DD-r²SCAN in our DFT code: both charges' relaxations, the points of both curves, and the searches for lower electronic states (161 atoms): 261 s on one H100.", "DD-r²SCAN relaxation of the perfect supercell, and band edges in the primitive cell, in our DFT code (160 atoms): 15 s on one H200.", "HISS in our DFT code: both charges' relaxations, the points of both curves, and the searches for lower electronic states (161 atoms): 290 s on one H100.", "HISS relaxation of the perfect supercell, and band edges in the primitive cell, in our DFT code (160 atoms): 38 s on one H200.", "r²SCAN in our DFT code: both charges' relaxations, the points of both curves, and the searches for lower electronic states (161 atoms): 1,103 s on 32 vCPUs (AMD EPYC 9755).", "r²SCAN relaxation of the perfect supercell, and band edges in the primitive cell, in our DFT code (160 atoms): 17 s on 32 vCPUs (AMD EPYC)."]}